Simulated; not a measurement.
{"material": "TiRu on F-terminated diamond(110)", "family": "contacts to diamond", "design": {"semiconductor": "diamond", "face": "(110)", "contact": "TiRu", "termination": "F"}, "name": "TiRu on F-terminated diamond(110)", "semiconductor": "diamond", "semiconductor_face": "(110)", "contact": "TiRu", "contact_structure": "relaxed from COD 1537946", "contact_space_group": "Pm-3m", "spin": "none, so any magnetic order is left out", "terminating_element": "F", "segregated_element": null, "method": "Periodic cells of alternating semiconductor and contact, each with two interfaces and its own orientation of the contact, which takes the strain. The learned potential PET-MAD chose each cell's endings and arrangement. Our DFT code then relaxed all but the semiconductor's middle in r²SCAN (PAW, 480 eV). A barrier joins r²SCAN's Fermi level to the bulk's HSE06 band edges through the electrostatic potential in that middle, with spin–orbit coupling in the valence edge. It and the interface energy are means of the cell's two interfaces. The interface energy is against the bulk semiconductor and the strained contact, whose strain energy is the learned potential's, at the chemical potentials given, which are in the middle of any range that is left free, and against the pure element for any added atoms. That with no reservoir has each cell at the potentials that favour it least, of those that the two crystals allow. A relaxation has settled once its forces are under 0.12 eV/Å and the next step promises under 0.03 eV, or once they are under 0.35 eV/Å and two steps have gained under 0.03 eV.", "check_against_measurements": {"summary": "This method failed its comparison with measurements on such contacts. Against published hole barriers of 38 contacts on bare or terminated diamond, it was 0.62 eV off (root mean square), and 0.31 eV too high on average. The difference between two contacts or terminations was 0.66 eV off, which ties with the 0.67 eV of predicting none. Compounds and interface energies are unchecked. That comparison came before terminated faces were made to keep their order, and a rerun of most of those cases was no better. The calculated gap is 5.30 eV, against a measured 5.47 (as quoted by Baumann and Nemanich, Journal of Applied Physics 83, 2072, 1998). So these values are this method's, and aren't known to be a real contact's.", "properties": {}}, "notes": ["with one cell, the barrier is that of the arrangement found, and another search could give a different one", "the interface energy includes the added atoms' binding, against their own gas or crystal, so it can be negative", "every interface is clean and at 0 K; the search lets the outer 3 to 4 Å of each crystal mix, which for a reactive metal can take up most or all of the contact, as that may be only 11 Å thick", "the search is short and can miss the lowest arrangement, and the barriers have no image lowering or band bending", "the k-mesh is shifted to leave out the zone's centre, so states at a band's very edge aren't sampled; a negative barrier means that the Fermi level lies in the band, and its size is rough", "VASP supplied the band edges' small steps from the k-mesh to the true extrema, and the spin–orbit shift", "each face has one terminating atom for each of its outer atoms, and the search favoured arrangements that keep that layer on it under the contact"], "caution": "Some of these results are doubtful; see the notes after them.", "electron_barrier_eV": 3.15, "hole_barrier_eV": 2.15, "hse06_band_gap_eV": 5.3, "interface_energy_J_per_m2": -4.94, "interface_energy_with_no_reservoir_J_per_m2": -3.93, "values_are": "means over the cells", "cells_without_a_result": 0, "barrier_standard_error_eV": 0.23, "barrier_standard_error_is": "from the 0.23 eV by which such a contact's cells usually scatter", "chemical_potentials_against_the_elements_eV": {"C": 0.0, "Ti": -0.85, "Ru": -0.85}, "cells": [{"contact_face": "(110)", "contact_strains_percent": [0.6, 0.6], "area_angstrom2": 26.9, "formula": "C84F12Ru10Ti14", "electron_barrier_eV": 3.15, "hole_barrier_eV": 2.15, "interface_energy_J_per_m2": -4.94, "k_mesh": [6, 4, 1], "largest_force_eV_per_angstrom": 0.261, "relaxation_settled": true, "thickest_mixed_layer_angstrom": 0.0, "contact_atoms": 24, "contact_atoms_over_3.6_angstrom_from_the_semiconductors": 22, "structure_from_the_learned_potential": {"lattice_angstrom": [[2.518, 3.561, 0.0], [-5.035, 3.561, 0.0], [-2.488, -0.35, 35.142]], "species": ["Ti", "Ti", "Ru", "Ru", "Ti", "Ti", "F", "F", "F", "F", "F", "F", "C", "C", "C", "C", "C", "C", "C", "C", "C", "C", "C", "C", "C", "C", "C", "C", "C", "C", "C", "C", "C", "C", "C", "C", "C", "C", "C", "C", "C", "C", "C", "C", "C", "C", "C", "C", "C", "C", "C", "C", "C", "C", "C", "C", "C", "C", "C", "C", "C", "C", "C", "C", "C", "C", "C", "C", "C", "C", "C", "C", "C", "C", "C", "C", "C", "C", "C", "C", "C", "C", "C", "C", "C", "C", "C", "C", "C", "C", "C", "C", "C", "C", "C", "C", "F", "F", "F", "F", "F", "F", "Ti", "Ti", "Ru", "Ru", "Ti", "Ti", "Ru", "Ru", "Ti", "Ti", "Ru", "Ru", "Ti", "Ti", "Ru", "Ru", "Ti", "Ti"], "cartesian_positions_angstrom": [[-1.256, 2.459, -14.464], [-3.838, 4.133, -14.459], [-1.29, 5.075, -14.488], [1.23, 3.293, -14.468], [0.073, 4.355, -12.577], [-2.653, 5.808, -12.565], [-3.764, 4.947, -10.735], [-1.284, 4.911, -10.724], [-1.245, 1.367, -10.711], [-0.006, 3.202, -10.6], [-2.497, 6.795, -10.591], [-2.543, 3.194, -10.602], [1.263, 1.814, -9.392], [-1.269, 1.807, -9.379], [-1.264, 5.364, -9.374], [-2.526, 2.631, -9.361], [-0.003, 2.629, -9.349], [-2.519, 6.196, -9.346], [-3.779, 4.423, -8.194], [-1.263, 4.42, -8.185], [1.258, 4.423, -8.186], [-2.522, 3.562, -8.177], [-0.003, 3.567, -8.17], [-0.001, 0.005, -8.172], [1.254, 1.773, -6.926], [-1.264, 1.772, -6.918], [-1.261, 5.334, -6.918], [-0.005, 2.659, -6.914], [-2.521, 2.662, -6.916], [-2.52, 6.221, -6.916], [-0.002, -0.005, -5.664], [-1.258, 4.438, -5.661], [-1.26, 0.88, -5.661], [-3.776, 4.438, -5.667], [-2.517, 3.553, -5.66], [0.0, 3.557, -5.664], [-2.518, 6.228, -4.403], [-1.26, 5.337, -4.409], [-0.004, 2.665, -4.406], [-1.266, 1.78, -4.41], [-2.524, 2.669, -4.4], [-3.778, 5.337, -4.409], [-2.518, 3.561, -3.147], [-1.259, 4.451, -3.147], [-2.518, 7.121, -3.147], [-3.777, 4.451, -3.147], [0.0, 3.561, -3.147], [-1.259, 0.89, -3.147], [-1.259, 5.341, -1.888], [-2.518, 2.67, -1.888], [-3.777, 5.341, -1.888], [-2.518, 6.231, -1.888], [-1.259, 1.78, -1.888], [0.0, 2.67, -1.888], [-2.518, 3.561, -0.629], [-1.259, 4.451, -0.629], [-2.518, 7.121, -0.629], [-3.777, 4.451, -0.629], [0.0, 3.561, -0.629], [1.259, 4.451, -0.629], [-1.259, 5.341, 0.629], [-2.518, 2.67, 0.629], [-3.777, 5.341, 0.629], [-2.518, 6.231, 0.629], [-1.259, 1.78, 0.629], [0.0, 2.67, 0.629], [-2.518, 3.561, 1.888], [-1.259, 4.451, 1.888], [-2.518, 7.121, 1.888], [-3.777, 4.451, 1.888], [0.0, 3.561, 1.888], [1.259, 4.451, 1.888], [-1.259, 5.341, 3.147], [-2.518, 2.67, 3.147], [-3.777, 5.341, 3.147], [-2.518, 6.231, 3.147], [-1.259, 1.78, 3.147], [0.0, 2.67, 3.147], [-2.519, 3.56, 4.407], [-0.004, 0.001, 4.405], [0.003, 3.564, 4.402], [-3.779, 4.446, 4.406], [-1.259, 4.446, 4.408], [1.26, 4.449, 4.408], [-2.521, 6.219, 5.662], [-2.523, 2.648, 5.661], [-0.007, 2.662, 5.66], [-1.26, 1.798, 5.677], [1.252, 1.803, 5.679], [-1.266, 5.352, 5.683], [-0.003, 3.59, 6.839], [-2.529, 3.588, 6.83], [-0.003, 0.019, 6.852], [-3.787, 4.41, 6.862], [1.262, 4.405, 6.864], [-1.269, 4.401, 6.878], [-2.536, 2.972, 8.075], [0.015, 2.991, 8.08], [-2.506, 6.561, 8.088], [-1.28, 1.274, 8.212], [-1.266, 4.824, 8.233], [-3.754, 4.838, 8.233], [-2.404, 3.983, 10.049], [-0.093, 1.874, 10.06], [-1.254, 2.939, 11.947], [-3.772, 4.719, 11.97], [-1.223, 5.666, 11.935], [1.231, 3.778, 11.942], [0.004, 4.722, 14.145], [-2.513, 6.503, 14.148], [-2.505, 3.844, 14.133], [-0.006, 2.042, 14.137], [-1.256, 2.943, 16.31], [-3.773, 4.723, 16.311], [-1.254, 5.618, 16.31], [1.257, 3.829, 16.312], [0.001, 4.724, 18.474], [-2.517, 6.504, 18.472], [-2.508, 3.844, 18.488], [-0.007, 2.042, 18.49]]}, "structure_relaxed_in_r2scan": {"lattice_angstrom": [[2.518, 3.561, 0.0], [-5.035, 3.561, 0.0], [-2.702, -0.521, 36.26]], "species": ["Ti", "Ti", "Ru", "Ru", "Ti", "Ti", "F", "F", "F", "F", "F", "F", "C", "C", "C", "C", "C", "C", "C", "C", "C", "C", "C", "C", "C", "C", "C", "C", "C", "C", "C", "C", "C", "C", "C", "C", "C", "C", "C", "C", "C", "C", "C", "C", "C", "C", "C", "C", "C", "C", "C", "C", "C", "C", "C", "C", "C", "C", "C", "C", "C", "C", "C", "C", "C", "C", "C", "C", "C", "C", "C", "C", "C", "C", "C", "C", "C", "C", "C", "C", "C", "C", "C", "C", "C", "C", "C", "C", "C", "C", "C", "C", "C", "C", "C", "C", "F", "F", "F", "F", "F", "F", "Ti", "Ti", "Ru", "Ru", "Ti", "Ti", "Ru", "Ru", "Ti", "Ti", "Ru", "Ru", "Ti", "Ti", "Ru", "Ru", "Ti", "Ti"], "cartesian_positions_angstrom": [[-1.126, 2.521, -15.144], [-3.67, 4.332, -14.992], [-1.13, 5.199, -15.128], [1.384, 3.42, -15.118], [0.078, 4.313, -13.192], [-2.359, 6.103, -13.069], [-3.658, 4.302, -12.919], [-1.148, 5.056, -11.944], [-1.224, 1.425, -10.771], [-0.019, 3.332, -10.595], [-2.484, 6.736, -10.749], [-2.553, 3.438, -10.536], [1.242, 1.802, -9.352], [-1.262, 1.846, -9.448], [-1.244, 5.398, -9.307], [-2.543, 2.668, -9.399], [0.022, 2.632, -9.398], [-2.519, 6.075, -9.499], [-3.779, 4.446, -8.192], [-1.252, 4.462, -8.176], [1.256, 4.431, -8.242], [-2.516, 3.584, -8.164], [0.0, 3.574, -8.19], [0.001, -0.006, -8.219], [1.254, 1.772, -6.906], [-1.252, 1.786, -6.947], [-1.257, 5.346, -6.898], [0.006, 2.672, -6.924], [-2.515, 2.675, -6.92], [-2.523, 6.223, -6.938], [-0.003, 0.001, -5.672], [-1.256, 4.454, -5.653], [-1.258, 0.891, -5.682], [-3.778, 4.449, -5.657], [-2.514, 3.564, -5.66], [0.0, 3.563, -5.664], [-2.52, 6.231, -4.41], [-1.257, 5.344, -4.399], [0.001, 2.669, -4.407], [-1.259, 1.781, -4.411], [-2.516, 2.672, -4.406], [-3.777, 5.341, -4.401], [-2.518, 3.561, -3.147], [-1.259, 4.451, -3.147], [-2.518, 7.121, -3.147], [-3.777, 4.451, -3.147], [0.0, 3.561, -3.147], [-1.259, 0.89, -3.147], [-1.259, 5.341, -1.888], [-2.518, 2.67, -1.888], [-3.777, 5.341, -1.888], [-2.518, 6.231, -1.888], [-1.259, 1.78, -1.888], [0.0, 2.67, -1.888], [-2.518, 3.561, -0.629], [-1.259, 4.451, -0.629], [-2.518, 7.121, -0.629], [-3.777, 4.451, -0.629], [0.0, 3.561, -0.629], [1.259, 4.451, -0.629], [-1.259, 5.341, 0.629], [-2.518, 2.67, 0.629], [-3.777, 5.341, 0.629], [-2.518, 6.231, 0.629], [-1.259, 1.78, 0.629], [0.0, 2.67, 0.629], [-2.518, 3.561, 1.888], [-1.259, 4.451, 1.888], [-2.518, 7.121, 1.888], [-3.777, 4.451, 1.888], [0.0, 3.561, 1.888], [1.259, 4.451, 1.888], [-1.259, 5.341, 3.147], [-2.518, 2.67, 3.147], [-3.777, 5.341, 3.147], [-2.518, 6.231, 3.147], [-1.259, 1.78, 3.147], [0.0, 2.67, 3.147], [-2.511, 3.568, 4.418], [-0.002, -0.005, 4.405], [-0.005, 3.557, 4.409], [-3.778, 4.446, 4.385], [-1.252, 4.46, 4.394], [1.254, 4.447, 4.422], [-2.521, 6.21, 5.652], [-2.518, 2.679, 5.704], [-0.003, 2.653, 5.675], [-1.26, 1.797, 5.72], [1.253, 1.768, 5.665], [-1.257, 5.347, 5.678], [-0.025, 3.6, 6.878], [-2.516, 3.713, 6.967], [0.027, 0.0, 6.888], [-3.791, 4.392, 6.793], [1.26, 4.381, 6.923], [-1.242, 4.434, 6.842], [-2.554, 3.068, 8.237], [0.019, 2.902, 8.083], [-2.478, 6.348, 8.02], [-1.285, 1.225, 8.251], [-1.37, 5.535, 10.321], [-3.896, 4.737, 9.349], [-2.601, 3.802, 10.46], [-0.056, 1.99, 10.577], [-1.336, 2.893, 12.51], [-3.859, 4.68, 12.523], [-1.317, 5.556, 12.392], [1.169, 3.783, 12.535], [-0.073, 4.679, 14.654], [-2.584, 6.454, 14.659], [-2.593, 3.79, 14.666], [-0.068, 2.003, 14.71], [-1.326, 2.899, 16.824], [-3.844, 4.68, 16.824], [-1.324, 5.57, 16.802], [1.19, 3.79, 16.847], [-0.062, 4.678, 18.995], [-2.588, 6.466, 18.991], [-2.586, 3.794, 18.938], [-0.06, 2.009, 18.984]]}}], "notes_on_the_results": {"notes": ["in cell 1 some or most of the terminating atoms have left the carbon, so the face is no longer as it's named", "the search could add or remove atoms at the chemical potentials given, as if from a reservoir, and the interface energy includes what that gained; had the two crystals been their only source, with pure elements left over, the same cells would give −3.93 J/m², or less if those elements reacted in turn"]}, "run_times": ["structure search with the learned potential PET-MAD, 2 runs (120 to 156 atoms): 815 to 1,220 s each on 16 vCPUs (AMD EPYC).", "r²SCAN relaxation in our DFT code (120 atoms): 154 s on 16 vCPUs (AMD EPYC).", "r²SCAN single point in our DFT code (120 atoms): 334 s on 16 vCPUs (AMD EPYC)."]}